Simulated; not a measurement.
{"formula": "Pt5ZnAl2", "space_group": "Cmmm", "property": "orbital make-up of the electronic states", "method": {"name": "r²SCAN, with Löwdin's projections of the states", "program": "our DFT code", "known_error": "In our tests on 61 crystals, our DFT code and VASP agreed within 0.05 eV on a centre and 1 point on a share nine times in ten, but another choice of orbitals often changes a share by 10 to 60% of itself, and typically moves a centre by 0.1 eV, or by 0.3 for an early metal's d and 0.7 for a metal's p."}, "notes": ["Our DFT code projects the states on free atoms' orbitals, made orthogonal by Löwdin's method, and our own script averages over energy, so counts and shares are approximate.", "A shell's centre is the mean energy of the middle 80% of its filled states, over all its element's atoms, and its marks are the means around their 10% and 90% points. Its count includes its share of the bonds, so a formally empty shell has one too.", "In our tests against measurement (in arXiv:1505.05245 and arXiv:2007.11150), r²SCAN put the d states of Zn and Cd 1.6 to 3.2 eV too high.", "Energies are from the Fermi level, and states are counted down to −12 eV, or −17 for Zn 3d and Al 3p. A shell may have gaps between its marks, so its centre is a mean and needn't be a level. Weight in a distant band can pull a mark far out, and the centre too.", "Densities of states are of both spins, and are converged to about 5%, except beside narrow peaks and in dips. Those at the Fermi level are averaged over about 0.1 eV, so beside a steep edge they take in its tail.", "The rest of the states lies in shells that aren't named, such as most elements' outer s, or in no orbital, as between the atoms. Most metals' empty p shells aren't projected on, so their neighbours' counts and shares take in part of that weight.", "These states are calculated without spin–orbit coupling, which would split Pt 5d."], "structure": {"cell": {"a": 7.35, "b": 7.985, "c": 3.946}, "sites": [["Pt", "2a", 0, 0, 0], ["Pt", "4e", 0.25, 0.25, 0], ["Pt", "4h", 0.28, 0, 0.5], ["Zn", "2b", 0.5, 0, 0], ["Al", "4j", 0, 0.2243, 0.5]], "relaxed_in": "r²SCAN", "starting_structure": "a calculated one, made by putting other elements into a structure from the Materials Project or the Crystallography Open Database and relaxing it with the learned potential PET-OMat"}, "values": {"filled_shells": {"Pt 5d": {"electrons_per_atom": 9.1, "centre_eV": -3.7, "lower_mark_eV": -6.4, "upper_mark_eV": -1.4}, "Zn 3d": {"electrons_per_atom": 10.0, "centre_eV": -7.47, "lower_mark_eV": -7.8, "upper_mark_eV": -6.0}, "Al 3p": {"electrons_per_atom": 2.2, "centre_eV": -5.14, "lower_mark_eV": -8.4, "upper_mark_eV": -1.6}}, "states_at_the_fermi_level_per_eV_per_atom": 0.14, "mean_states_per_eV_per_atom_in_ranges_from_the_fermi_level": {"−1.5 to 0 eV": 0.52, "−0.3 to 0 eV": 0.18, "0 to 0.3 eV": 0.12, "0 to 1.5 eV": 0.27}, "shares_at_the_fermi_level_percent": {"Pt 5d": 67, "Al 3p": 16, "the rest": 17}, "states_at_the_fermi_level_per_eV_per_atom_of_its_element": {"Pt 5d": 0.15, "Zn 3d": 0.004, "Al 3p": 0.09}}, "ground_state": {"method": "r²SCAN", "program": "our DFT code", "energy_above_hull_meV_per_atom": 4, "magnetic_order": "none"}, "notes_on_the_results": {"notes": ["Within 1.5 eV of the Fermi level the density of states, per eV and atom and averaged over about 0.1 eV, is highest (0.94) at the lower end of that range. Within 1.5 eV of the Fermi level it is lowest (0.11) at +0.20 eV."]}, "run_times": {"this_property": ["Our DFT code, r²SCAN single point with density of states (8 atoms, 441 k-points, 2,448-point k-mesh for the density of states): 18 s on 16 vCPUs (AMD EPYC)."]}}